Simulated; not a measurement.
{"material": "amorphous SiO₂/largely crystalline HfO₂ with an oxide layer of 75% Tb and 25% Sc", "family": "dipole layers between amorphous silica and largely crystalline hafnia", "design": {"dopant": "Sc", "codopant": "Tb", "share": 75}, "added_cations_1e14_per_cm2": {"Sc": 1.81, "Tb": 5.44}, "method": "Learned potentials made this structure. NEP89 quenched the two films, and PET-MAD relaxed them, and then, with every mass set to 25 u, melted the middle of the stack at 5000 K, held it at 3200 K for 4.5 ps, cooled it to 1400 K in 9 ps and then to 100 K, and relaxed it. r²SCAN in our DFT code at 500 eV (PAW, Γ point, dipole correction) then relaxed it for up to 12 steps, towards 0.12 eV/Å. Atoms tagged 0 stayed where the potentials put them, and those tagged 2 moved as one body. The undoped stacks' and crystalline oxides' values were calculated beforehand in our DFT code, with the same PAW files. A threshold shift is the vacuum step of a blank, which is the same stack with a layer of HfO₂, less this stack's. The learned potential is poor for open 4f shells, so it melted Y in place of Tb, and only the DFT relaxation tells the two apart. There Tb is trivalent, with its 4f electrons held in the core, so their levels are left out of the gap.", "check_against_measurements": "This method missed its check: for six elements, differences between mean shifts were 0.32 V off, where 0.25 was allowed and predicting no change gives 0.44. That supports a large change's direction, and not its size. The other quantities are unchecked. Measured with Sc alone, in other stacks: −0.05 V for a whole film of its oxide, with fixed charge taken out (Adachi et al., ECS Transactions 11(4), 157, 2007). No measured shift was compared for Tb.", "limits": "There is no silicon channel, gate metal or fixed charge, and the layer was put at the interface by hand. The potentials have no explicit long-range electrostatics. PET-MAD's energies favour large dipoles more than r²SCAN's do, so it probably exaggerates differences between layers. The slab's free faces can set its gap. The melt's height is fixed by an assumed volume for each oxide, which the added thickness mostly repeats.", "note": "This is one small glass. Its step scatters from glass to glass by 0.6 to 1.2 V, depending on the layer, so only the mean of many is a prediction. A state's shares are as our DFT code divides it among the atoms, and another division would give other shares.", "caution": "Some of these results are doubtful; see the notes after them.", "zero_of_the_shifts": "The blank only adds HfO₂ to HfO₂, which should shift nothing, yet its vacuum step lies 0.26 ± 0.05 V from that of the stack with no layer, for an unknown cause. So the zero of these shifts is unsure by about that much, and those from the blank were mostly more negative than the measured ones. This layer's mean shift is negative from the blank and positive from the stack with no layer, so the calculation doesn't show which way it moves a threshold.", "threshold_shift_of_all_cells_V": {"mean": -0.254, "standard_error": 0.078, "cells": 127, "mean_from_the_stack_with_no_layer": 0.014}, "r2SCAN": {"vacuum_step_hafnia_less_silica_eV": -0.346, "slab_gap_eV": 4.036, "highest_filled_state_shares": {"O": 0.95, "Si": 0.0, "Hf": 0.05, "Sc": 0.0, "Tb": 0.0}, "lowest_empty_state_shares": {"O": 0.45, "Si": 0.01, "Hf": 0.39, "Sc": 0.04, "Tb": 0.1}, "threshold_shift_V": -1.479, "largest_force_left_eV_per_angstrom": 0.265, "dopants": {"Sc": {"effective_coordination_number": 4.47, "oxygen_bond_angstrom": 2.057, "share_of_its_oxygens_on_Si": 0.5, "share_of_its_oxygens_on_Hf": 0.6}, "Tb": {"effective_coordination_number": 5.52, "oxygen_bond_angstrom": 2.309, "share_of_its_oxygens_on_Si": 0.36, "share_of_its_oxygens_on_Hf": 0.64}}, "Si_O_Si_bridges": 42, "oxygens_on_one_Si": 12, "O_O_bonds": 0}, "structure_from_the_learned_potentials": {"cell_angstrom": [10.5, 10.5, 29.0], "elements": "O Si O O O O O O Si Si O O O Si O O O Si O O Si O O O Si Si O Si Si Si Si O O O O O O Si Si O Si O Si O O O O O Si Si O O O Si O O O Si O O Si O Si O O Si Si O O O O O Hf O O O Hf O O O O O O O O O Hf O Hf O O O O O O O Hf O O O O O Hf O Hf O O O Hf O Hf Hf Hf O O O Hf O Hf Hf O O O Hf Hf O Hf O Hf O O Hf O O O Hf O Hf Hf Hf O Hf O O Sc O O Tb O O O O O O Tb Tb O Sc Tb O Tb O Tb O", "tags": "11000011000111110101000110110001100010001001010111000100100101010110100021211122221122221212212211122111121222221212111121122122212211111212211111111111111111111111", "positions_angstrom": [[1.55, 4.506, 11.177], [0.815, 1.122, 9.496], [7.84, 9.416, 5.844], [8.157, 5.403, 7.633], [1.144, 0.239, 6.091], [3.814, 4.537, 5.831], [6.671, 9.059, 10.644], [6.542, 0.95, 9.952], [5.002, 1.686, 6.366], [2.759, 5.348, 6.794], [5.724, 2.92, 5.62], [6.646, 4.264, 12.099], [4.283, 9.961, 9.99], [6.971, 3.221, 13.467], [7.716, 4.397, 14.346], [3.054, 7.305, 13.645], [7.448, 3.324, 9.142], [0.011, 3.858, 10.995], [1.737, 1.59, 8.213], [2.495, 8.124, 10.955], [8.158, 5.497, 6.006], [0.932, 2.723, 5.893], [3.029, 6.828, 6.212], [9.502, 4.767, 10.023], [9.758, 8.513, 11.928], [9.995, 9.21, 8.896], [9.773, 8.531, 10.317], [2.522, 3.879, 12.431], [6.322, 9.556, 6.41], [4.019, 7.942, 6.828], [8.679, 4.283, 8.684], [5.369, 5.672, 10.168], [8.182, 7.979, 12.38], [1.177, 5.092, 6.693], [6.14, 9.698, 8.028], [0.122, 8.522, 5.848], [3.576, 9.799, 12.584], [4.744, 5.787, 8.69], [5.435, 4.437, 6.075], [9.903, 0.354, 8.946], [4.179, 8.429, 13.432], [5.652, 0.36, 5.75], [0.051, 3.935, 6.471], [4.712, 8.859, 14.91], [9.838, 3.474, 7.865], [5.102, 3.093, 10.248], [8.956, 8.503, 7.884], [1.793, 0.192, 10.466], [2.987, 9.657, 10.942], [6.158, 2.35, 9.266], [4.578, 7.365, 8.265], [5.369, 8.294, 5.996], [9.338, 4.465, 5.517], [6.734, 8.801, 12.242], [8.583, 6.984, 5.606], [2.973, 9.179, 6.738], [0.263, 2.373, 10.388], [1.333, 9.26, 6.695], [5.412, 1.902, 7.912], [3.946, 4.616, 12.045], [9.041, 8.372, 6.262], [5.462, 7.824, 12.586], [1.845, 1.586, 6.593], [6.686, 9.972, 13.338], [5.596, 4.886, 7.637], [5.296, 4.39, 11.19], [5.872, 10.011, 9.605], [3.397, 1.702, 6.184], [10.188, 9.868, 12.593], [3.217, 5.222, 8.377], [0.969, 8.95, 8.251], [6.674, 5.241, 5.376], [6.135, 7.763, 23.197], [9.191, 7.704, 17.739], [10.091, 6.024, 23.571], [9.498, 6.324, 14.929], [7.443, 8.708, 18.386], [9.188, 2.397, 19.925], [2.033, 9.52, 23.618], [4.838, 9.512, 23.567], [2.352, 4.265, 21.794], [10.132, 4.276, 21.607], [3.47, 9.528, 20.064], [8.978, 3.978, 17.852], [2.034, 6.015, 23.612], [7.608, 0.766, 21.806], [6.134, 0.763, 23.194], [7.28, 9.517, 23.624], [9.984, 4.39, 19.494], [10.138, 0.767, 21.61], [3.897, 8.691, 17.614], [10.084, 2.528, 23.561], [2.358, 0.765, 21.803], [6.87, 8.265, 16.228], [4.888, 7.757, 21.609], [7.61, 7.77, 21.813], [6.774, 10.096, 15.411], [0.827, 9.474, 19.114], [3.562, 6.125, 19.911], [4.881, 4.262, 21.601], [2.028, 2.519, 23.613], [5.33, 0.878, 15.934], [8.227, 1.887, 17.99], [8.738, 9.143, 19.905], [1.756, 2.291, 16.829], [10.14, 7.781, 21.618], [3.699, 3.415, 17.924], [7.604, 4.271, 21.801], [3.472, 6.014, 22.084], [7.275, 2.517, 23.612], [8.722, 6.02, 22.097], [0.884, 4.269, 23.191], [9.649, 8.102, 15.836], [4.887, 0.759, 21.606], [2.342, 0.584, 15.871], [4.837, 6.008, 23.563], [2.569, 4.938, 18.566], [1.232, 3.242, 19.21], [10.269, 7.75, 19.506], [4.974, 7.307, 16.462], [4.833, 2.515, 23.56], [1.386, 4.417, 16.684], [6.298, 2.15, 18.466], [0.89, 7.77, 23.201], [0.884, 0.769, 23.195], [5.958, 9.447, 19.476], [3.473, 9.516, 22.089], [7.28, 6.013, 23.622], [8.718, 2.52, 22.087], [2.436, 0.997, 18.488], [10.09, 9.528, 23.582], [3.468, 2.516, 22.083], [0.964, 8.484, 16.204], [2.576, 2.34, 12.708], [7.653, 10.439, 17.436], [2.938, 5.006, 15.435], [0.826, 5.978, 19.104], [6.13, 4.264, 23.189], [0.631, 1.044, 19.53], [8.726, 9.52, 22.101], [2.358, 7.768, 21.806], [4.502, 7.922, 19.509], [3.293, 3.045, 15.456], [8.955, 6.092, 20.033], [1.954, 6.646, 12.133], [8.86, 9.838, 15.101], [0.035, 7.137, 12.365], [4.751, 0.725, 19.198], [5.94, 7.106, 18.256], [7.994, 2.027, 13.186], [9.867, 3.992, 12.448], [3.173, 6.248, 17.103], [0.265, 2.398, 15.329], [5.548, 2.751, 14.044], [5.552, 3.062, 16.432], [3.772, 1.217, 14.255], [2.008, 4.91, 13.61], [2.117, 9.633, 17.33], [8.695, 5.748, 12.95], [10.362, 1.295, 17.775], [9.703, 1.027, 13.944], [4.942, 5.465, 15.555], [9.477, 4.106, 15.775], [7.831, 2.425, 16.138]]}, "structure_after_r2SCAN": {"cell_angstrom": [10.5, 10.5, 29.0], "elements": "O Si O O O O O O Si Si O O O Si O O O Si O O Si O O O Si Si O Si Si Si Si O O O O O O Si Si O Si O Si O O O O O Si Si O O O Si O O O Si O O Si O Si O O Si Si O O O O O Hf O O O Hf O O O O O O O O O Hf O Hf O O O O O O O Hf O O O O O Hf O Hf O O O Hf O Hf Hf Hf O O O Hf O Hf Hf O O O Hf Hf O Hf O Hf O O Hf O O O Hf O Hf Hf Hf O Hf O O Sc O O Tb O O O O O O Tb Tb O Sc Tb O Tb O Tb O", "tags": "11000011000111110101000110110001100010001001010111000100100101010110100021211122221122221212212211122111121222221212111121122122212211111212211111111111111111111111", "positions_angstrom": [[1.52, 4.472, 11.004], [0.78, 1.137, 9.48], [7.84, 9.416, 5.844], [8.157, 5.403, 7.633], [1.144, 0.239, 6.091], [3.814, 4.537, 5.831], [6.558, 9.063, 10.65], [6.487, 0.946, 9.962], [5.002, 1.686, 6.366], [2.759, 5.348, 6.794], [5.724, 2.92, 5.62], [6.61, 4.281, 12.035], [4.198, 9.954, 9.844], [7.007, 3.108, 13.293], [7.716, 4.238, 14.256], [2.98, 7.161, 13.424], [7.448, 3.324, 9.142], [-0.034, 3.862, 10.967], [1.737, 1.59, 8.213], [2.409, 8.06, 10.753], [8.158, 5.497, 6.006], [0.932, 2.723, 5.893], [3.029, 6.828, 6.212], [9.457, 4.801, 10.02], [9.694, 8.514, 11.919], [9.995, 9.21, 8.896], [9.685, 8.582, 10.311], [2.461, 3.822, 12.285], [6.322, 9.556, 6.41], [4.019, 7.942, 6.828], [8.679, 4.283, 8.684], [5.352, 5.689, 10.167], [8.108, 8.075, 12.388], [1.177, 5.092, 6.693], [6.14, 9.698, 8.028], [0.122, 8.522, 5.848], [3.453, 9.723, 12.382], [4.744, 5.787, 8.69], [5.435, 4.437, 6.075], [9.903, 0.354, 8.946], [4.016, 8.389, 13.26], [5.652, 0.36, 5.75], [0.051, 3.935, 6.471], [4.342, 8.962, 14.715], [9.838, 3.474, 7.865], [5.07, 3.107, 10.199], [8.956, 8.503, 7.884], [1.72, 0.169, 10.414], [2.901, 9.594, 10.779], [6.154, 2.348, 9.266], [4.578, 7.365, 8.265], [5.369, 8.294, 5.996], [9.338, 4.465, 5.517], [6.642, 8.869, 12.26], [8.583, 6.984, 5.606], [2.973, 9.179, 6.738], [0.185, 2.373, 10.364], [1.333, 9.26, 6.695], [5.412, 1.902, 7.912], [3.898, 4.582, 12.001], [9.041, 8.372, 6.262], [5.414, 7.826, 12.586], [1.845, 1.586, 6.593], [6.524, 10.092, 13.288], [5.596, 4.886, 7.637], [5.251, 4.389, 11.156], [5.81, 10.016, 9.587], [3.397, 1.702, 6.184], [10.226, 9.788, 12.656], [3.217, 5.222, 8.377], [0.969, 8.95, 8.251], [6.674, 5.241, 5.376], [5.965, 7.784, 22.808], [9.095, 7.765, 17.398], [9.921, 6.045, 23.182], [9.37, 6.402, 14.64], [7.295, 8.635, 18.108], [9.042, 2.456, 19.544], [1.863, 9.542, 23.229], [4.668, 9.533, 23.178], [2.182, 4.286, 21.405], [9.962, 4.297, 21.218], [3.331, 9.554, 19.669], [8.846, 3.936, 17.366], [1.864, 6.036, 23.223], [7.438, 0.787, 21.418], [5.964, 0.784, 22.805], [7.11, 9.538, 23.235], [9.788, 4.43, 19.1], [9.968, 0.788, 21.222], [3.914, 8.89, 17.317], [9.914, 2.549, 23.172], [2.187, 0.786, 21.414], [6.7, 8.498, 15.995], [4.718, 7.778, 21.22], [7.44, 7.791, 21.424], [6.803, 10.479, 15.355], [0.751, 9.504, 18.792], [3.378, 6.166, 19.555], [4.711, 4.283, 21.212], [1.858, 2.54, 23.224], [5.108, 0.968, 15.993], [8.164, 1.922, 17.658], [8.642, 9.161, 19.561], [1.8, 2.409, 16.536], [9.97, 7.802, 21.229], [3.554, 3.57, 17.506], [7.434, 4.292, 21.412], [3.302, 6.035, 21.695], [7.105, 2.538, 23.224], [8.552, 6.041, 21.708], [0.714, 4.29, 22.802], [9.63, 8.169, 15.543], [4.717, 0.78, 21.217], [2.258, 0.655, 15.603], [4.667, 6.029, 23.174], [2.398, 5.074, 18.19], [1.063, 3.327, 18.697], [10.166, 7.822, 19.163], [4.905, 7.455, 16.147], [4.663, 2.536, 23.171], [1.338, 4.585, 16.29], [6.261, 2.378, 18.071], [0.72, 7.791, 22.812], [0.714, 0.79, 22.806], [5.871, 9.361, 19.281], [3.303, 9.537, 21.7], [7.11, 6.034, 23.233], [8.547, 2.542, 21.698], [2.357, 1.085, 18.171], [9.92, 9.549, 23.193], [3.298, 2.537, 21.694], [0.947, 8.515, 15.919], [2.529, 2.275, 12.493], [7.345, 10.52, 17.422], [2.943, 5.141, 15.104], [0.638, 6.018, 18.714], [5.96, 4.285, 22.8], [0.536, 1.056, 19.19], [8.556, 9.541, 21.712], [2.188, 7.789, 21.417], [4.368, 7.949, 19.182], [3.282, 3.137, 15.095], [8.77, 6.114, 19.618], [1.812, 6.569, 11.917], [8.807, 9.885, 15.011], [-0.082, 7.078, 12.206], [4.796, 0.613, 18.512], [5.816, 7.101, 17.94], [8.017, 2.013, 12.757], [9.859, 4.069, 12.423], [3.086, 6.418, 16.766], [0.294, 2.466, 15.092], [5.603, 2.574, 13.862], [5.434, 3.239, 16.155], [3.741, 1.119, 14.061], [1.853, 4.861, 13.4], [2.062, 9.703, 17.049], [8.486, 5.751, 12.75], [10.197, 1.201, 17.483], [9.62, 1.076, 13.865], [4.932, 5.553, 15.28], [9.712, 4.297, 15.415], [7.82, 1.845, 15.624]]}, "notes_on_the_results": {"known_limit": "Where our DFT code holds a lanthanide's 4f shell in the core, it uses pslibrary's PAW files with an added f projector. That projector was set by agreement with VASP, so a repeat in VASP isn't wholly independent. "}, "run_times": ["melt and quench of 2 cells with the learned potential PET-MAD, 64 runs (164 atoms): 1,965 to 4,419 s each on 4 vCPUs (AMD EPYC, Intel Xeon).", "r²SCAN relaxation in our DFT code, 128 runs (164 atoms): 109 to 863 s each on 16 vCPUs (AMD EPYC, Intel Xeon).", "HSE06 single point in our DFT code, 4 runs (164 atoms): 542 to 845 s each on 16 vCPUs (AMD EPYC, Intel Xeon)."]}